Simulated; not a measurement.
{"formula": "BaMg2IrIn", "space_group": "P4/mmm", "property": "Mössbauer parameters", "of": {"nucleus": "193Ir"}, "method": {"name": "r²SCAN", "program": "dft", "known_error": "These runs use the DFT code's usual PAW data, as the ground state did."}, "notes": ["The hyperfine field rests on the calculated magnetic order, leaves out its orbital and dipolar parts, which can be as large, and isn't given as a value. It has hardly been tested at this nucleus, and may be several times off.", "Spin–orbit coupling is left out, which can move the gradients at and beside Ir and In. In our tests it moved some heavy elements' by next to nothing, and Bi's in Bi₂Se₃ by over half.", "The gradients are those of the magnetic state, whose order, uneven filling of the orbitals or slight distortion can give a site a gradient or an asymmetry that the structure's symmetry forbids.", "The line was fitted to shifts from −2.26 to +0.26 mm/s, so one outside that range may be further off."], "caution": "The crystal's structure or ground state is in some doubt; see the notes after the results.", "values": {"sites": {"Ir": {"isomer_shift_mm_per_s": 0.28, "quadrupole_splitting_mm_per_s": -1.12, "Vzz_1e21_V_per_m2": -7.29, "asymmetry": 0, "Vzz_axis": "along c (towards a neighbouring In)", "contact_hyperfine_field_T": null}}}, "structure": {"cell": {"a": 5.124, "c": 5.176}, "sites": [["Ba", "1a", 0, 0, 0], ["Mg", "2e", 0, 0.5, 0.5], ["Ir", "1d", 0.5, 0.5, 0.5], ["In", "1c", 0.5, 0.5, 0]], "relaxed_in": "r²SCAN", "starting_structure": "a calculated one from the Alexandria database"}, "ground_state": {"method": "r²SCAN", "program": "dft", "energy_above_hull_meV_per_atom": 50, "magnetic_order": "ferromagnetic", "kind_of_order_is_decided_in_this_method": false}, "notes_on_the_results": {"notes": ["The parameters are for atoms at rest. Velocities are for the γ ray of 73 keV. The splitting has the sign of eQVzz, for the ground level's tabulated quadrupole moment Q of +751 mb (Stone, IAEA, INDC(NDS)-0833, 2021).", "At Ir the calculation gives a contact hyperfine field of +1.2 T, counted as positive along the crystal's net spin moment.", "By Löwdin's projections in the DFT code, Ir's d orbitals hold 8.52 electrons, and dxy + dx²−y² − (dxz + dyz)/2 − dz² is +0.29, with z along the axis of Vzz. These counts move charge from anions to cations, so they compare only between sites with like neighbours, and to about 0.03 electron. A positive imbalance makes Vzz more positive, but uneven p orbitals, which aren't counted, often outweigh it.", "The isomer shift is against Ir metal, from the density at the nucleus by a straight line that is fitted to the measured shifts of 7 sites. So few sites make the known error itself unsure, and five of them are complex ions, which we calculated in salts of our own choice.", "The remaining notes are on the crystal's structure and ground state.", "DFT often gives a metal weak moments that the real one lacks, so this one's may not be real."]}, "run_times": {"this_property": ["r²SCAN single point with electric field gradients (5 atoms, 2,816 k-points, spin-polarised): 4.3 min on 4 vCPUs (Intel Xeon).", "r²SCAN single point with electric field gradients on a coarser k-mesh as a check (5 atoms, 1,372 k-points, spin-polarised): 83 s on 4 vCPUs (Intel Xeon).", "r²SCAN single point (5 atoms, 640 k-points, spin-polarised): 56 s on 4 vCPUs (Intel Xeon).", "Together these used 27 vCPU-minutes."]}}